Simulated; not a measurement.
{"formula": "BaPtIn4", "space_group": "Pmma", "property": "relaxed structure and formation energy", "method": {"name": "r²SCAN", "program": "dft", "known_error": "On alloys and other crystals with few anions or none in our tests, it missed measured formation enthalpies by 0.05 eV per atom and volumes by 1.5% on average. Its competing phases and elements may have used any of our builds. Put on one zero, their energies agreed within 0.13 meV per atom in nine of ten, but about one magnetic run in fifty ended in another state."}, "notes": ["A learned potential took the relaxation's first steps, and DFT finished it. No distortion of lower symmetry was looked for, except any that an order of spins or orbitals brings, so the crystal may be unstable against one.", "The values with spin–orbit coupling rest on a further run, with no atom moved. All the others leave it out.", "The hull is built from a list of measured and predicted phases of these elements, in the same method. Most of those were relaxed by a learned potential and then loosely by DFT, which in a few left the potential's cell as it was.", "In our tests the cohesive energies of 22 transition metals missed by 0.4 eV per atom on average, and a compound carries its elements' errors in proportion.", "The states at the Fermi level are averaged over about 0.1 eV.", "A label such as In1 counts that element's sites, in the structure's order.", "The formation energy is relative to bcc Ba, fcc Pt and tetragonal In."], "structure": {"cell": {"a": 8.588, "b": 4.463, "c": 8.273}, "sites": [["Ba", "2e", 0.25, 0, 0.4016], ["Pt", "2e", 0.25, 0, 0.8145], ["In", "2a", 0, 0, 0], ["In", "2f", 0.25, 0.5, 0.0621], ["In", "4j", 0.0655, 0.5, 0.712]], "relaxed_in": "r²SCAN", "before_relaxation": {"source": "a calculated one from the Alexandria database", "space_group": "Pmma", "cell": {"a": 8.652, "b": 4.539, "c": 8.203}, "sites": [["Ba", "2e", 0.25, 0, 0.3949], ["Pt", "2e", 0.25, 0, 0.809], ["In", "2a", 0, 0, 0], ["In", "2f", 0.25, 0.5, 0.0594], ["In", "4j", 0.0646, 0.5, 0.7056]]}}, "values": {"formation_energy_eV_per_atom": -0.584, "energy_above_hull_meV_per_atom": 53, "cohesive_energy_eV_per_atom": 3.47, "band_gap_eV": 0.0, "states_at_fermi_level_per_eV_per_atom": 0.28, "unenhanced_sommerfeld_coefficient_mJ_per_K2_per_mol_of_atoms": 0.65, "density_g_per_cm3": 8.29, "volume_Å3_per_atom": 26.42, "magnetic_order": "none", "formation_energy_with_spin_orbit_eV_per_atom": -0.578, "band_gap_with_spin_orbit_eV": 0.0, "states_at_fermi_level_with_spin_orbit_per_eV_per_atom": 0.28, "dimensions_of_bonding": 3, "is_polar": false, "nearest_neighbours_Å": {"Pt–In": 2.64, "Ba–Pt": 3.42}, "neighbours": {"Ba": "1 Pt at 3.42 Å and 12 In at 3.59 to 3.96 Å", "Pt": "8 In (2 at 2.64, 4 at 2.87 and 2 at 3.03 Å) and 1 Ba at 3.42 Å", "In1": "2 Pt at 2.64 Å (180° apart), 8 In (4 at 3.14 and 4 at 3.31 Å) and 2 Ba at 3.96 Å", "In2": "2 Pt at 3.03 Å, 8 In (4 at 3.14, 2 at 3.29 and 2 at 3.30 Å) and 2 Ba at 3.59 Å [distorted cuboctahedron]", "In3": "2 Pt at 2.87 Å (102° apart), 6 In at 3.17 to 3.68 Å and 4 Ba (2 at 3.63 and 2 at 3.75 Å)"}, "lowest_mixture_of_other_formulas": [{"formula": "BaPt2In5", "space_group": "Immm", "share_of_atoms": 0.667, "formation_energy_eV_per_atom": -0.673, "structure_is_from": "Alexandria"}, {"formula": "BaIn4", "space_group": "I4/mmm", "share_of_atoms": 0.208, "formation_energy_eV_per_atom": -0.513, "structure_is_from": "the Materials Project"}, {"formula": "BaIn2", "space_group": "Imma", "share_of_atoms": 0.125, "formation_energy_eV_per_atom": -0.655, "structure_is_from": "the Materials Project"}], "energy_above_that_mixture_meV_per_atom": 53}, "notes_on_the_results": {"notes": ["Another structure of this formula, one built by analogy with a form of SrPtIn₄, in space group Cmcm, lies 35 meV per atom below the crystal. That structure has a formation energy of −0.619 eV per atom and 26.0 Å³ per atom, and is listed with 12 atoms in its primitive cell. On its own mesh of k-points, that structure's gap is zero in r²SCAN.", "No moments survive from a start with parallel spins.", "Its electrons could fill whole bands, but these overlap the next by at least 1.52 eV."]}, "run_times": {"relaxation_and_ground_state": ["The learned potential PET-MAD, first guess at the structure, which DFT may not use (12 atoms): 12 s on 4 vCPUs (Intel Xeon).", "r²SCAN single point, 3 runs (12 atoms): from 16 s (108 k-points, light settings) to 27 s (108 k-points, spin-polarised, light settings) on 4 vCPUs (Intel Xeon), summing to 70 s.", "r²SCAN single point (12 atoms, 300 k-points): 9 s on 16 vCPUs (Intel Xeon).", "r²SCAN relaxation, 2 runs (12 atoms): 16 s (144 k-points, 6 steps) and 24 s (300 k-points, 5 steps) on 16 vCPUs (Intel Xeon).", "r²SCAN single point with band energies (12 atoms, 160 k-points, bands at 156 k-points): 12 s on 16 vCPUs (Intel Xeon).", "r²SCAN single point with density of states (12 atoms, 72 k-points, 576-point k-mesh for the density of states): 27 s on 16 vCPUs (Intel Xeon).", "r²SCAN+SOC single point with density of states (12 atoms, 72 k-points, 576-point k-mesh for the density of states): 72 s on 16 vCPUs (Intel Xeon).", "Together these used 48 vCPU-minutes."]}}